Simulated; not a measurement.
{"formula": "MgCdO2", "space_group": "I-42d", "property": "second-order optical susceptibility", "method": {"name": "r²SCAN perturbation theory to third order, for the electrons at low frequency with the ions held", "program": "The DFT code, with our own scripts for the figures over directions", "known_error": "In our tests on 17 crystals with gaps over 1.5 eV in r²SCAN, a main entry was typically 15% from the one measured with infrared light and at worst 3 times it, in NaNO₂, and small entries were far rougher."}, "notes": ["The response has local fields but no excitons, and keeps r²SCAN's own gap, which is about 1.7 eV on its k-mesh, though a mesh can miss the band edges.", "d is half of χ⁽²⁾, in Voigt's notation with x, y and z along a, b and c. Symmetry, and Kleinman's at low frequency, gives the entries that aren't listed, and all change sign in the inverted crystal.", "A powder's d is Kurtz and Perry's root mean square over orientations, which ignores phase matching. The largest d is a size, without its sign.", "Miller's ratio is the powder's d over the cube of the mean linear susceptibility.", "A direction in square brackets is a lattice vector's.", "The remaining notes are on the crystal's structure and ground state.", "The gap of an oxide of Zn, Cd, In or tetravalent Sn in r²SCAN is often half the real one."], "caution": "The crystal's structure or ground state is in some doubt; see the notes after the results.", "values": {"powder_d_pm_per_V": 5.64, "largest_d_with_pump_and_harmonic_polarised_alike_pm_per_V": 7.71, "light_polarised_for_that_d": "along [221]", "d_pm_per_V": {"d14": -6.67}, "refractive_indices_for_light_polarised": {"across c": 1.968, "along c": 1.971}, "miller_ratio_pm_per_V": 0.237}, "structure": {"cell": {"a": 4.856, "c": 9.39}, "sites": [["Mg", "4a", 0, 0, 0], ["Cd", "4b", 0, 0, 0.5], ["O", "8d", 0.2089, 0.25, 0.125]], "relaxed_in": "r²SCAN", "starting_structure": "a calculated one from the Alexandria database"}, "ground_state": {"method": "r²SCAN", "program": "dft", "energy_above_hull_meV_per_atom": 111, "magnetic_order": "none"}, "notes_on_the_results": {"notes": ["The remaining notes are on the crystal's structure and ground state.", "Another structure of this formula, one from OQMD in space group R-3m, lies 53 meV per atom below the crystal."]}, "run_times": {"this_property": ["r²SCAN DFPT Raman tensors and χ⁽²⁾ with their ground state (8 atoms, 5×5×5 k-mesh, 8×8×8 k-mesh for the density and further k-points of its own for the field's response): 2.4 min on 16 vCPUs (Intel Xeon)."]}}